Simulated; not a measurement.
{"formula": "Mg3BeAl8O16", "space_group": "P6_3mc", "property": "large polarons", "method": {"name": "r²SCAN, by Fröhlich's model and Feynman's solution of it, from the band masses, the Born charges and the vibrations at Γ", "program": "dft", "known_error": "In our tests on six simple semiconductors and halides, the electrons' coupling lay within 20% of the value that follows from measurements in five (listed by Devreese, arXiv:cond-mat/0004497) and was half of it in CuCl (whose measured phonon we took from memory), and holes, edges of d or f bands and compounds of Pb, Bi or Po weren't tested."}, "notes": ["Masses are in electron masses, at the polar phonons' energy from each band edge, and α is the Fröhlich coupling. The model leaves out short-range forces, which can trap a carrier whatever its α.", "The remaining notes are on the crystal's structure and ground state.", "The gap in r²SCAN is typically 20 to 30% too narrow, by our tests."], "caution": "The crystal's structure or ground state is in some doubt; see the notes after the results.", "values": {"electron_frohlich_coupling": 1.63, "electron_polaron_binding_meV": 169, "electron_polaron_mass_m_e": 0.56, "hole_frohlich_coupling": null, "hole_polaron_binding_meV": null, "hole_polaron_mass_m_e": null, "mean_longitudinal_polar_phonon_meV": 102}, "structure": {"cell": {"a": 5.68, "c": 18.323}, "sites": [["Mg", "2a", 0, 0, 0], ["Mg", "2a", 0, 0, 0.2008], ["Mg", "2b", "1/3", "2/3", 0.2665], ["Be", "2b", "1/3", "2/3", 0.0038], ["Al", "2b", "1/3", "2/3", 0.4506], ["Al", "2b", "1/3", "2/3", 0.733], ["Al", "6c", 0.1669, 0.8331, 0.8609], ["Al", "6c", 0.4984, 0.5016, 0.1066], ["O", "2a", 0, 0, 0.3088], ["O", "2b", "1/3", "2/3", 0.1615], ["O", "2b", "1/3", "2/3", 0.5483], ["O", "2b", "1/3", "2/3", 0.9165], ["O", "6c", 0.1618, 0.8382, 0.4175], ["O", "6c", 0.1853, 0.8147, 0.0476], ["O", "6c", 0.1857, 0.8143, 0.6657], ["O", "6c", 0.4807, 0.5193, 0.8003]], "relaxed_in": "r²SCAN", "starting_structure": "a measured one from the Crystallography Open Database"}, "ground_state": {"method": "r²SCAN", "program": "dft", "energy_above_hull_meV_per_atom": 0, "magnetic_order": "none"}, "notes_on_the_results": {"notes": ["ε∞ is 2.92 and ε₀ is 8.00, and 1/ε∞ − 1/ε₀, as a mean over directions, is 0.218. The longitudinal polar modes that screen most lie between 79 and 119 meV.", "Electrons, at Γ: the conductivity mass is 0.42, and α uses ⟨√m⟩² = 0.41. Summed over the polar modes, α is 1.63, and with a mean phonon of 102 meV the length √(ħ/2mω) is 9.6 Å. The polaron is bound by 169 meV, and its mass is 0.56.", "Holes, at Γ: by our interpolation, one of their bands is flat, or curves the other way, in some direction, so no mass is given, and the model isn't applied.", "Each band within 0.12 eV of an edge is calculated out to 0.4 Å⁻¹ from it, and interpolated smoothly between the calculated directions. The conductivity mass is from the carriers' mean squared speed in those bands, by Boltzmann's weights. Their kT is set to two fifths of the phonons' energy, so that a parabolic band's current would be carried at that energy.", "For the coupling and the range of masses, a band is taken as a parabola in each direction, which understates α and the polaron's mass where it flattens further out. Where it doesn't reach the phonons' energy, the parabola is fitted where it comes nearest to that, and is rough. In the coupling, a split-off band counts by its Boltzmann factor at 300 K, or is left out if it's over 0.04 eV away and flat in some direction. A polaron's mass is the conductivity mass times the factor that Feynman's whole solution gives for the ellipsoid that best fits its band.", "The remaining notes are on the crystal's structure and ground state.", "Learned potentials relaxed some other structures of this formula and put them higher, and DFT didn't calculate them, so one may still be lower."]}, "run_times": {"this_property": ["r²SCAN DFPT Γ-point phonons, permittivity and Born charges with their ground state (56 atoms, 32 k-points, further k-points of its own for the field's response): 8.3 min on 16 vCPUs (Intel Xeon).", "r²SCAN single point with band energies (56 atoms, 32 k-points, bands at 42 k-points): 45 s on 16 vCPUs (Intel Xeon).", "r²SCAN single point with band energies (56 atoms, 32 k-points, bands at 169 k-points): 3.5 min on 16 vCPUs (Intel Xeon).", "Together these used 3.4 vCPU-hours."]}}